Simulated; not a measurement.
{"formula": "BaSrAu2Ga2", "space_group": "P-3m1", "property": "relaxed structure and formation energy", "method": {"name": "r²SCAN", "program": "our DFT code", "known_error": "On alloys and other crystals with few anions or none in our tests, it missed measured formation enthalpies by 0.05 eV per atom and volumes by 1.5% on average."}, "notes": ["A learned potential took the relaxation's first steps, and DFT finished it. No distortion of lower symmetry was looked for, except any that an order of spins or orbitals brings, so the crystal may be unstable against one.", "The values with spin–orbit coupling rest on a further run, with no atom moved. All the others leave it out. In our tests on six compounds, our DFT code and VASP differed by 0.01 eV per atom on average in the coupling's effect on the formation energy.", "The hull is built from a list of measured and predicted phases of these elements, in the same method. Most of those were relaxed by a learned potential and then loosely by DFT, which in a few left the potential's cell as it was.", "In our tests the cohesive energies of 22 transition metals missed by 0.4 eV per atom on average, and a compound carries its elements' errors in proportion.", "The states at the Fermi level are averaged over about 0.1 eV.", "Our list of phases has no other structure of this formula, so none was compared."], "values": {"formation_energy_eV_per_atom": -0.676, "energy_above_hull_meV_per_atom": 56, "cohesive_energy_eV_per_atom": 3.4, "band_gap_eV": 0.0, "states_at_fermi_level_per_eV_per_atom": 0.81, "unenhanced_sommerfeld_coefficient_mJ_per_K2_per_mol_of_atoms": 1.92, "density_g_per_cm3": 7.83, "volume_Å3_per_atom": 26.79, "magnetic_order": "none", "formation_energy_with_spin_orbit_eV_per_atom": -0.69, "band_gap_with_spin_orbit_eV": 0.0, "states_at_fermi_level_with_spin_orbit_per_eV_per_atom": 0.81, "dimensions_of_bonding": 3, "is_polar": false, "nearest_neighbours_Å": {"Au–Ga": 2.63, "Sr–Au": 3.35, "Ba–Ga": 3.54}, "neighbours": {"Ba": "6 Ga at 3.54 Å and 6 Au at 3.56 Å", "Sr": "6 Au at 3.35 Å and 6 Ga at 3.37 Å", "Au": "3 Ga at 2.63 Å, 3 Sr at 3.35 Å and 3 Ba at 3.56 Å", "Ga": "3 Au at 2.63 Å, 3 Sr at 3.37 Å and 3 Ba at 3.54 Å"}, "lowest_mixture_of_other_formulas": [{"formula": "BaAuGa", "space_group": "P2_13", "share_of_atoms": 0.5, "formation_energy_eV_per_atom": -0.738, "structure_is_from": "OQMD"}, {"formula": "SrAuGa", "space_group": "Imm2", "share_of_atoms": 0.5, "formation_energy_eV_per_atom": -0.726, "structure_is_from": "OQMD"}], "energy_above_that_mixture_meV_per_atom": 56}, "structure": {"cell": {"a": 4.549, "c": 8.971}, "sites": [["Ba", "1a", 0, 0, 0], ["Sr", "1b", 0, 0, 0.5], ["Au", "2d", "1/3", "2/3", 0.2674], ["Ga", "2d", "1/3", "2/3", 0.7354]], "relaxed_in": "r²SCAN", "before_relaxation": {"source": "a calculated one from the Alexandria database", "space_group": "P-3m1", "cell": {"a": 4.595, "c": 9.049}, "sites": [["Ba", "1a", 0, 0, 0], ["Sr", "1b", 0, 0, 0.5], ["Au", "2d", "1/3", "2/3", 0.2673], ["Ga", "2d", "1/3", "2/3", 0.7349]]}}, "notes_on_the_results": {"notes": ["The formation energy is relative to bcc Ba, fcc Sr (ferromagnetic in r²SCAN, unlike the real metal; the moments lower it by about 8 meV per atom), fcc Au and α-Ga.", "No lower state came from starting with parallel spins."]}, "run_times": {"relaxation_and_ground_state": ["The learned potential PET-MAD, first guess at the structure, which DFT may not use (6 atoms): 10 s on 4 vCPUs (AMD EPYC).", "Our DFT code, r²SCAN single point, 5 runs (6 atoms): from 4 s (243 k-points, light settings) to 22 s (243 k-points, spin-polarised, light settings) on 4 vCPUs (AMD EPYC), summing to 59 s.", "Our DFT code, r²SCAN relaxation (6 atoms, 243 k-points, 8 steps): 38 s on 4 vCPUs (AMD EPYC).", "Our DFT code, r²SCAN single point with band energies (6 atoms, 375 k-points, bands at 208 k-points): 12 s on 16 vCPUs (Intel Xeon).", "Our DFT code, r²SCAN single point with density of states (6 atoms, 196 k-points, 1,568-point k-mesh for the density of states): 12 s on 4 vCPUs (AMD EPYC).", "Our DFT code, r²SCAN+SOC single point with density of states (6 atoms, 196 k-points, 1,568-point k-mesh for the density of states): 52 s on 16 vCPUs (AMD EPYC).", "Together these used 25 vCPU-minutes."]}}